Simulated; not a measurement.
{"fragment": "Ni(CO)2", "formula": "NiC2O2", "face": "NiSi(111)", "about": "Part of a network of reactions for the thermal atomic layer deposition of NiSi on itself. The slab was cut from the crystal at rev-vdW-DF2's lattice (a = 5.156, b = 3.364, c = 5.600 Å), and is 8.2 Å thick, with its lowest 57% of atoms held and Ni and Si outermost. In rev-vdW-DF2 it had the lowest surface energy, by only 1 to 3%, of 39 endings of 9 low-index faces that aren't polar, each in its smallest cell, at chemical potentials midway between those of the film's equilibria with its two neighbouring solids. In rev-vdW-DF2's tests of this slab with Cl, CO and an adatom, a finer k-mesh than the energies' moved an energy of adsorption by up to 0.01 eV (0.8%), a wider cell (where the site was the same) by 0.009 eV (0.7%), and more held layers by 0.03 eV (2.3%), where the percentages are of those energies' mean size.", "method": "Plane-wave PAW DFT. rev-vdW-DF2 made the structures and vibrations, from starts that learned potentials proposed, and r²SCAN+rVV10, optB88-vdW and RPBE are single points on those structures. optB88-vdW is close kin to rev-vdW-DF2, so their agreement shows little, and RPBE has no dispersion, so it binds large fragments too weakly. A star marks what is adsorbed. Each fragment is alone in its cell on a clean face, where a film that grows is crowded and rough. Energies are electronic, with no zero-point energy unless they say so. The slab is Ni42Si48, with its lowest 51 atoms held, in a cell of 1.16 nm² by 25 Å, with a dipole correction. Its k-mesh is 2×2 shifted for structures and 3×3 shifted for energies, which are extrapolated from a Gaussian smearing of 0.2 eV. Each energy had a search for lower electronic states. rev-vdW-DF2's also tested for a magnet, and the other methods have spin only where it found one. Free molecules and solids were relaxed in rev-vdW-DF2 too, in cells and meshes of their own, and each method has one cutoff for them and the slab. Atoms count as bonded within 1.22 times the sum of their covalent radii plus 0.1 Å, and hollows of different stacking aren't told apart. Wavenumbers are with the slab held still, so by the reduced mass the stretch of a bond to one of its atoms is too low, by up to about half where that atom is much the lighter.", "search": "The learned potential PET-MAD relaxed 112 starts, which were made by docking it at random sites. It then tried 96 changes to the lowest. Another learned potential relaxed 144 more starts. DFT relaxed 5 of the proposed structures.", "known_errors": ["Against 9 binding energies of H, O and small molecules on Ru, Rh and Ir, derived from measurements, the mean absolute error was 0.33 eV (29% of the mean size) in rev-vdW-DF2, 0.49 (43%) in r²SCAN+rVV10, 0.33 (29%) in optB88-vdW and 0.29 (25%) in RPBE. In rev-vdW-DF2, all of them were too strong. RPBE's error is mostly that of NH₃ and two alkanes, which it binds too weakly or not at all. In rev-vdW-DF2, 7 differences between them of over 0.2 eV (0.61 on average) were 25% off, and 100% had the right sign. So rev-vdW-DF2 missed our pass mark (0.2 eV and 25%, with differences under 50% off and 85% right in sign). Trends between faces are barely tested. No measured case had a halogen, a precursor or a large ligand, or was on Mo or a compound.", "In all 26 whole reactions that were checked against tabulated enthalpies (of metal halides, carbonyls and RuO₄), all four methods put the way from the gaseous precursor to the film too far uphill, by a mean 1.6 to 1.9 eV a molecule (47% to 57% of the mean size). Their spread doesn't show this error, and how it's shared among the steps is unknown.", "A random 75 early fragments were searched again, about three times as hard and from another seed. In rev-vdW-DF2 that found a state over 0.1 eV lower (3% of a mean formation energy) in 6 of them, by at most 0.8 eV. The larger ones among them had had about 50 to 65 starts on PET-MAD, where later ones have 112."], "first_starts_that_became_something_else_on_PET-MAD": {"Ni(CO)* + CO*": 1}, "formation_energy_eV": {"reaction": "Ni(solid) + 2 CH4(g) + 2 H2O(g) → Ni(CO)2* + 6 H2(g)", "rev-vdW-DF2": 2.47, "r²SCAN+rVV10": 2.87, "optB88-vdW": 2.32, "RPBE": 3.05, "range": "0.73 eV, 27% of their mean size (0.55 eV without RPBE)", "signs": "agree"}, "in_rev-vdW-DF2": {"bonded": "Ni to 2 Ni and 3 Si", "bonds_to_the_slab_Å": {"Ni1–Si(s)": [2.39, 2.41, 2.49], "Ni1–Ni(s)": [2.71, 2.73]}, "own_bonds_Å": {"Ni1–C2": 1.78, "C2–O3": 1.15, "Ni1–C4": 1.81, "C4–O5": 1.15}, "bader_charge_e": -0.22, "bader_charges_e": {"Ni1": 0.14, "C2": 0.9, "O3": -1.09, "C4": 0.94, "O5": -1.1}, "work_function_eV": {"clean": 4.92, "with_it": 4.98}, "d_band_centre_of_the_bonded_atoms_when_clean_eV": -2.1, "largest_move_of_a_slab_atom_Å": 0.08, "wavenumbers_cm-1": "44 61 74 98 127 129 146 316 337 404 432 471 493 1992 2024", "poses_and_their_eV_above_it_on_the_structures_mesh": [["Ni to 2 Ni and 3 Si", 0.0], ["Ni to 2 Ni and 3 Si", 0.02], ["Ni to 2 Ni and 3 Si; C to 1 Ni; C to 1 Si", 0.13]], "structure_Å": "Ni1 0.00 0.00 0.90; C2 0.16 -1.33 2.07; O3 0.23 -2.06 2.96; C4 0.00 1.40 2.04; O5 -0.05 2.19 2.87; Ni(s) 1.28 0.77 -1.36; Si(s) -0.76 1.68 -0.63; Si(s) -1.03 -1.84 -0.27; Ni(s) -2.49 0.04 -0.23; Si(s) 2.15 -0.90 0.03"}, "run_times": ["a search for a fragment's poses with the learned potential PET-MAD (95 atoms): 761 s on 16 vCPUs (AMD EPYC).", "relaxations with a learned potential, and not DFT (95 atoms): 18 s on one shared H100.", "rev-vdW-DF2 relaxation of a slab, 6 runs (90 to 95 atoms): 40 to 261 s each on 16 vCPUs (AMD EPYC).", "rev-vdW-DF2 single point on a slab, with a search for lower electronic states, 3 runs (90 to 95 atoms): 27 to 387 s each on 16 vCPUs (AMD EPYC).", "r²SCAN+rVV10 single point on a slab, with a search for lower electronic states, 2 runs (90 to 95 atoms): 126 to 181 s each on 16 vCPUs (AMD EPYC).", "optB88-vdW single point on a slab, with a search for lower electronic states, 2 runs (90 to 95 atoms): 44 to 73 s each on 16 vCPUs (AMD EPYC).", "RPBE single point on a slab, with a search for lower electronic states, 2 runs (90 to 95 atoms): 29 to 58 s each on 16 vCPUs (AMD EPYC).", "rev-vdW-DF2 force constants of an adsorbate by finite differences in the DFT code (95 atoms): 566 s on 16 vCPUs (AMD EPYC)."]}